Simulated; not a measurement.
{"formula": "Na4P2O7", "space_group": "P2_12_12_1", "property": "spin–orbit splittings at the band edges", "method": {"name": "r²SCAN with spin–orbit coupling", "program": "dft", "known_error": "In our tests on 11 semiconductors with no atom heavier than tellurium, r²SCAN's split-off energies were typically 5% under the measured ones (in Carrier and Wei, arXiv:cond-mat/0403409), while its gaps are usually too narrow, and its spin splittings have had only one test against measurement (Sakano et al., arXiv:1205.3005)."}, "notes": ["The bands, and so the gap, were made self-consistent with spin–orbit coupling, with no atom moved.", "Coordinates of k are in the reciprocal axes of the conventional cell.", "The remaining notes are on the crystal's structure and ground state.", "The gap in r²SCAN is typically 20 to 30% too narrow, by our tests."], "values": {"r²SCAN_gap_without_the_coupling_eV": 5.2, "r²SCAN_gap_with_the_coupling_eV": 5.2, "valence_top_at": "near k = (0.5, 0.33, 0)", "conduction_bottom_at": "Γ", "valence_spin_splitting_meV": 0, "conduction_spin_splitting_meV": 0, "conduction_spin_splitting_coefficient_α_eV_Å": "under 0.05"}, "structure": {"cell": {"a": 5.37, "b": 9.304, "c": 13.445}, "sites": [["Na", "4a", 0.2094, 0.1677, 0.0819], ["Na", "4a", 0.2333, 0.5092, 0.9857], ["Na", "4a", 0.2451, 0.8804, 0.9039], ["Na", "4a", 0.2475, 0.5278, 0.7325], ["P", "4a", 0.2253, 0.8148, 0.1382], ["P", "4a", 0.2403, 0.1929, 0.8567], ["O", "4a", 0.0156, 0.1549, 0.9205], ["O", "4a", 0.0323, 0.8954, 0.3849], ["O", "4a", 0.0561, 0.3209, 0.351], ["O", "4a", 0.1545, 0.1376, 0.7463], ["O", "4a", 0.1717, 0.0717, 0.5683], ["O", "4a", 0.1758, 0.3352, 0.6169], ["O", "4a", 0.2044, 0.6476, 0.3515]], "relaxed_in": "r²SCAN", "starting_structure": "a measured one from the Crystallography Open Database"}, "ground_state": {"method": "r²SCAN", "program": "dft", "energy_above_hull_meV_per_atom": 0, "magnetic_order": "none"}, "notes_on_the_results": {"notes": ["Without the coupling, neither edge is a threefold level that lies clear of the other bands, so no split-off energy is given.", "Spins at the valence edge: the band's two branches lie within 1 meV of each other. At the zone-boundary point k = (0.5, 0.5, 0) the level is fourfold, or nearly, so no one linear coefficient describes it.", "Spins at the conduction edge: the band's two branches lie within 1 meV of each other. Near Γ they have no splitting that is linear in k, or one with a coefficient under 0.05 eV Å."]}, "run_times": {"this_property": ["r²SCAN+SOC single point with band energies (52 atoms, 16 k-points, with a search for the band edges over many further k-points): 5.2 min on 16 vCPUs (AMD EPYC)."]}}